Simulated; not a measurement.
{"formula": "SiAs2", "space_group": "Pa-3", "property": "pair of antisites", "of": {"defect": "As and Si on each other's sites", "charge": 0}, "method": {"name": "r²SCAN supercell, relaxed in a fixed cell", "program": "dft", "known_error": "It wasn't checked against measurement; in our tests larger cells changed it by up to 0.52 eV, and may change it by more where the two atoms aren't neighbours or leave their sites."}, "notes": ["Two nearby atoms of unlike elements, from among As and Si, were exchanged in a supercell of 48 atoms that repeats every 10.5 Å, and all atoms were relaxed in the fixed cell.", "The remaining notes are on the crystal's structure and ground state.", "A real form can lie above another if it is made at high pressure or temperature. DFT can also misrank two forms, as r²SCAN puts rutile above anatase, and hcp Co above bcc."], "caution": "The crystal's structure or ground state is in some doubt; see the notes after the results.", "values": {"energy_to_exchange_two_nearby_atoms_eV": 1.26}, "structure": {"cell": {"a": 6.055}, "sites": [["Si", "4a", 0, 0, 0], ["As", "8c", 0.3853, 0.3853, 0.3853]], "relaxed_in": "r²SCAN", "starting_structure": "a calculated one from the Materials Project"}, "ground_state": {"method": "r²SCAN", "program": "dft", "energy_above_hull_meV_per_atom": 146, "magnetic_order": "none"}, "notes_on_the_results": {"notes": ["The pair is As–Si (2.53 Å), whose exchange takes 1.26 eV.", "The mean distance to the atoms that were nearest to each site goes from 2.50 to 2.42 Å with Si on As's site (2 As and 2 Si) and from 2.53 to 2.63 Å with As on Si's site (1 Si and 5 As, which end at 2.48 to 2.76 Å).", "The final run's finer k-points raised the swap's energy by 0.10 eV, which is included. A learned potential (PET-OMat) gave DFT its first guess, and found no other low minimum by pushing the atoms around this pair, leaving aside any in which it goes back.", "The remaining notes are on the crystal's structure and ground state.", "The crystal lies 146 meV per atom above another structure of this formula, one from the Materials Project in space group Pbam, whose strongest bonds, judged by their lengths, form layers."]}, "run_times": {"this_property": ["The learned potential PET-OMat, relaxations of a supercell with an antisite pair (48 atoms, 1 defect position): 17 s on 16 vCPUs (Intel Xeon).", "r²SCAN relaxation in a fixed cell (48 atoms, 3×3×3 k-mesh, 5 steps): 5 s on one H100 GPU.", "r²SCAN relaxation in a fixed cell (48 atoms, 3×3×3 k-mesh, 4 steps): 35 s on 16 vCPUs (AMD EPYC 9R45).", "r²SCAN single point, 2 runs (12 atoms): 3 s (108 k-points) and 13 s (864 k-points) on 4 vCPUs (AMD EPYC 9R45).", "r²SCAN single point (48 atoms, 6×6×6 k-mesh): 6.7 min on 16 vCPUs (Intel Xeon).", "Together these used 2.0 vCPU-hours and 5 s of an H100.", "Its runs, timed or not, include those on the perfect crystal."]}}